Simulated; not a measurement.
{"formula": "Al2SbAs", "space_group": "I-42d", "property": "point defect", "of": {"defect": "As on Sb's site"}, "method": {"name": "r²SCAN+rVV10 supercell at one k-point, searched from several starting structures in PBEsol, corrected for its size, and set against HSE06's band edges", "program": "VASP 6.6.1, with our DFT code for the band edges and the permittivity, and pydefect 0.10.1 for the correction", "known_error": "This sort of defect wasn't checked systematically, but donors' levels deeper than 0.1 eV were 0.4 eV from measured ones on average, and anion vacancies' 0.6 eV; formation energies were 0.5 eV off for Schottky and Frenkel pairs, nearly all in halides, and a like calculation of neutral oxygen vacancies was 0.8 eV off."}, "notes": ["Charges from +2 to −2 were calculated, in a supercell of 48 atoms whose images lie 11.1 Å apart. There, at one mean-value k-point, away from Γ, VASP relaxed twelve defect structures with PBEsol, and then, with r²SCAN+rVV10, the best at each charge that the defect held. A relaxation stops, often at its first step in the second functional, once it is predicted to gain under 4 meV more in the first or 8 meV in the second, and that gain is counted. One that runs out of steps may have up to 50 meV left. The size correction (after Kumagai and Oba) uses a static permittivity of 11.0 to 11.1 by axis.", "An electron that might trap itself beside it wasn't sought. Only the nearest neighbours are listed, so longer bonds may be left out.", "The remaining notes are on the crystal's structure and ground state.", "The gap in r²SCAN+rVV10 is typically 20 to 30% too narrow, by our tests.", "With spin–orbit coupling a gap in r²SCAN+rVV10 is usually too narrow, so it needn't be nearer the real one than the gap without."], "structure": {"cell": {"a": 5.914, "c": 11.784}, "sites": [["Al", "8d", 0.2763, 0.25, 0.125], ["Sb", "4a", 0, 0, 0], ["As", "4b", 0, 0, 0.5]], "relaxed_in": "r²SCAN+rVV10", "starting_structure": "a calculated one from the Alexandria database"}, "values": {"host_band_gap_eV": 1.83, "stable_charges": [0], "transition_levels": [], "formation_energy_with_fermi_level_at_valence_band_top_eV": {"0": 0.02}, "formation_energy_with_fermi_level_in_mid_gap_eV": 0.02, "growth_for_these_energies": {"favours_the_defect": "most", "chemical_potentials_from_elements_at_0_K_eV": {"As": -0.74, "Sb": 0.0}, "in_equilibrium_with": ["the phases into which the crystal would decompose, in its place", "solid AlAs from the Materials Project"]}}, "ground_state": {"method": "r²SCAN+rVV10", "program": "our DFT code", "energy_above_hull_meV_per_atom": 18, "magnetic_order": "none"}, "notes_on_the_results": {"notes": ["Aligned by the mean electrostatic potential, HSE06's valence-band top lies 0.22 eV below r²SCAN+rVV10's, and its conduction-band bottom 0.11 eV above r²SCAN+rVV10's, whose gap is 1.50 eV with the supercell's settings. These values leave out spin–orbit coupling, which narrows the ground state's gap by 0.14 eV. Unless it is said below, a deep level stays put while those edges move, so its depth changes by that edge's shift.", "The defect is neutral at every Fermi level, with no level in the gap.", "At a charge of 0, it has 4 Al at 2.51 Å, where Sb had 4 Al at 2.65 Å.", "These energies put the crystal 18 meV per atom above its competing phases of other formulas, which is within the functional's error, so it is taken as level with them, which narrows the chemical potentials' range or fixes them."]}, "run_times": {"this_property": ["Our DFT code, r²SCAN single point, 2 runs (8 atoms): 6 s (75 k-points) and 6 s (200 k-points) on 4 vCPUs.", "Our DFT code, r²SCAN single point with band energies, 3 runs (8 atoms): from 7 s (75 k-points, bands at 49 k-points) to 8 s (5×5×5 k-mesh, bands at 4 k-points) on 4 vCPUs, summing to 22 s.", "Our DFT code, HSE06 single point with band energies (8 atoms, 75 k-points, bands at 2 k-points): 37 s on 16 vCPUs (AMD EPYC).", "Our DFT code, r²SCAN DFPT Γ-point phonons, permittivity and Born charges with their ground state (8 atoms, 75 k-points, 7×7×7 k-mesh for the density and further k-points of its own for the field's response): 34 s on 16 vCPUs (AMD EPYC).", "pydefect, finite-size charge corrections, 11 runs: 2 to 3 s each on 4 vCPUs (AMD EPYC), summing to 27 s.", "Its runs, timed or not, include those on the perfect crystal, and any on an element, but not those behind its hull of competing phases."]}}